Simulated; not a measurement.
{"material": "amorphous In₅₈Si₂₅Mg₁₇ oxide", "family": "amorphous oxide semiconductors", "design": {"base": "In", "second": "Mg", "second_percent": 17, "third": "Si", "third_percent": 25, "fourth": null, "fourth_percent": 0}, "nominal_atomic_percent": {"In": 22.83, "Mg": 6.69, "O": 60.63, "Si": 9.84}, "method": "One cell of this glass, which learned potentials quenched from the melt and DFT then relaxed. One cell's values scatter about the glass's. Springs kept the hot anions from pairing. So fast a quench leaves more disorder than a real glass has, and the composition may really crystallise or unmix. VASP then calculated the cells in r²SCAN+rVV10 at one k-point, without spin. A cell counts as relaxed if no force is over 0.15 eV/Å. A learned potential proposes how the ions follow a strain or a field, and directions in which it slides are pinned. That can leave one cell's modulus a fifth too high. The moduli are Voigt's averages, an upper bound. Neighbours are counted within 1.32 times the cation's usual distance to its three nearest anions, and their means are over the cations. The mean bond length averages each kind of bond's median. The formation energy is from the elements' crystals and molecules, whose runs had their own cutoff and k-meshes, with no correction. The electrons' responses are plain r²SCAN's. The spectrum is of independent electrons on a finer mesh, with the empty bands raised by HSE06's shift. Tauc's line is fitted where α is 30,000 to 200,000 per cm, and no gap is given where it ends well below the cells' lowest transitions. The index is at 633 nm, from ε∞ in a finite field, with that spectrum's dispersion.", "check_against_measurements": {"summary": "Against measurements on dense films and bulk glasses of oxides and oxynitrides, this method's mean error, and its root-mean-square error in a change, were: density 1% low and 5% (45 cases); Young's modulus 18% low and 21% (29 cases); index 1% high and 3% (34 cases); dielectric constant κ 3% low and 37% (76 cases); Tauc gap 13% low and 23% (31 cases, and 1 with no value). Over amorphous materials of all sorts, they were 1% high and 2% for 50 bond lengths, and 1% high and 13% for 53 coordination numbers. No formation energy or thermal conductivity was compared.", "properties": {"density": {"bar": "met", "least_change_taken_as_resolved": "12%"}, "Young's modulus": {"bar": "missed, with an error in a change of 21% (23% among films), against a bar of 11% and 64% for predicting no change", "least_change_taken_as_resolved": "26%"}, "refractive index": {"bar": "missed, with an error in a change of 4.1% among films, against a bar of 3.5% and 19% for predicting no change", "least_change_taken_as_resolved": "7%"}, "dielectric constant κ": {"bar": "missed, with an error in a change of 37% (45% among films), against a bar of 15% and 90% for predicting no change", "least_change_taken_as_resolved": "57%"}, "mean bond length": {"bar": "missed, with an error in a change of 2.7% among films, against a bar of 2% and 22% for predicting no change", "least_change_taken_as_resolved": "4%"}, "mean coordination number": {"bar": "missed, with an error in a change of 13% (15% among films), against a bar of 10% and 69% for predicting no change", "least_change_taken_as_resolved": "17%"}}}, "atoms_in_the_cell": {"In": 22, "Mg": 7, "O": 60, "Si": 10}, "density_g_per_cm3": 5.349, "youngs_modulus_gpa": 123.197, "mean_coordination": 5.205, "mean_bond_length_angstrom": 2.036, "formation_energy_ev_per_atom": -2.327, "bulk_modulus_gpa": 111.379, "shear_modulus_gpa": 46.82, "failures": [], "structure_from_the_learned_potential": {"cubic_cell_side_angstrom": 10.693, "positions_angstrom": {"In": [[10.507, 5.69, 9.493], [8.121, 3.338, 5.619], [1.272, 1.062, 0.751], [3.646, 4.189, 1.948], [9.997, 0.517, 8.452], [0.744, 5.796, 1.851], [4.293, 7.322, 8.17], [6.631, 6.603, 10.623], [0.453, 3.22, 3.848], [7.973, 8.35, 8.408], [9.499, 8.629, 0.783], [7.677, 4.981, 8.168], [5.079, 3.38, 8.994], [4.728, 2.454, 6.079], [7.067, 0.044, 10.604], [10.389, 6.047, 5.688], [6.943, 9.275, 3.461], [1.738, 3.3, 7.084], [2.776, 0.913, 3.848], [2.732, 0.172, 7.783], [6.949, 3.976, 1.29], [8.961, 1.051, 2.75]], "Mg": [[1.629, 8.253, 4.988], [10.424, 1.383, 5.917], [1.847, 8.979, 10.345], [4.201, 1.276, 0.252], [5.418, 6.453, 3.048], [6.547, 7.086, 5.923], [7.12, 1.351, 7.826]], "O": [[1.782, 4.307, 2.838], [4.91, 7.79, 10.347], [2.249, 9.633, 3.666], [9.367, 2.243, 4.405], [3.987, 5.271, 8.901], [2.499, 5.559, 0.525], [7.11, 6.623, 4.016], [2.593, 0.152, 9.943], [4.621, 9.436, 7.612], [8.302, 5.34, 6.222], [10.356, 8.056, 5.069], [0.984, 1.39, 7.595], [2.331, 7.74, 8.915], [1.968, 6.367, 5.455], [8.45, 2.629, 0.916], [1.755, 9.077, 6.81], [6.576, 4.576, 9.915], [8.629, 8.045, 2.591], [7.963, 5.806, 1.554], [6.751, 0.692, 2.979], [8.107, 8.38, 6.33], [8.043, 10.48, 8.725], [9.724, 5.667, 3.505], [0.163, 7.146, 0.308], [6.39, 6.946, 8.011], [10.441, 1.735, 10.181], [3.349, 4.132, 5.97], [4.008, 5.469, 3.811], [5.543, 8.239, 2.236], [8.835, 1.965, 7.093], [0.239, 1.606, 2.441], [4.531, 6.556, 6.122], [3.614, 2.225, 7.818], [0.122, 6.929, 7.664], [10.01, 10.26, 6.485], [0.224, 9.252, 9.04], [7.561, 8.539, 10.519], [4.588, 2.051, 4.073], [6.055, 0.697, 6.353], [8.6, 6.52, 9.286], [5.961, 1.549, 9.586], [10.568, 4.269, 0.593], [1.493, 4.479, 8.905], [1.392, 7.458, 2.916], [0.805, 9.621, 1.314], [8.685, 10.058, 4.288], [3.106, 8.705, 1.251], [5.395, 2.577, 1.69], [1.516, 1.904, 5.081], [8.721, 10.531, 1.112], [3.463, 3.299, 10.482], [9.228, 3.86, 9.195], [3.666, 0.182, 5.743], [0.15, 4.046, 5.886], [6.891, 3.263, 3.744], [5.169, 10.29, 0.681], [5.357, 5.358, 1.462], [5.676, 9.0, 5.13], [6.362, 3.356, 7.182], [2.984, 1.436, 1.845]], "Si": [[9.296, 9.193, 5.541], [9.652, 3.126, 10.591], [3.418, 5.645, 5.321], [1.856, 8.849, 2.324], [5.067, 10.098, 6.17], [1.052, 8.23, 7.99], [2.794, 4.726, 9.878], [8.392, 6.483, 2.991], [5.93, 2.082, 3.169], [4.718, 8.767, 0.929]]}}, "structure_relaxed_by_dft": {"cubic_cell_side_angstrom": 10.692, "positions_angstrom": {"In": [[10.505, 5.697, 9.491], [8.116, 3.342, 5.612], [1.276, 1.062, 0.753], [3.649, 4.2, 1.948], [9.996, 0.52, 8.451], [0.739, 5.795, 1.853], [4.296, 7.317, 8.173], [6.623, 6.604, 10.633], [0.454, 3.225, 3.845], [7.967, 8.357, 8.416], [9.493, 8.624, 0.782], [7.673, 4.983, 8.173], [5.08, 3.381, 8.995], [4.725, 2.455, 6.078], [7.07, 0.058, 10.615], [10.381, 6.044, 5.692], [6.952, 9.28, 3.443], [1.737, 3.297, 7.084], [2.774, 0.916, 3.85], [2.732, 0.174, 7.783], [6.948, 3.978, 1.29], [8.967, 1.055, 2.747]], "Mg": [[1.632, 8.25, 4.983], [10.42, 1.386, 5.914], [1.829, 8.968, 10.348], [4.195, 1.274, 0.252], [5.411, 6.463, 3.057], [6.56, 7.074, 5.927], [7.123, 1.355, 7.826]], "O": [[1.786, 4.301, 2.83], [4.897, 7.787, 10.335], [2.24, 9.636, 3.671], [9.363, 2.252, 4.398], [3.987, 5.269, 8.896], [2.498, 5.565, 0.528], [7.112, 6.607, 4.013], [2.59, 0.14, 9.944], [4.634, 9.423, 7.607], [8.302, 5.344, 6.224], [10.356, 8.056, 5.067], [0.985, 1.39, 7.596], [2.328, 7.737, 8.916], [1.969, 6.366, 5.461], [8.445, 2.619, 0.917], [1.761, 9.075, 6.806], [6.571, 4.573, 9.919], [8.633, 8.039, 2.595], [7.977, 5.801, 1.547], [6.746, 0.697, 2.964], [8.106, 8.38, 6.335], [8.041, 10.483, 8.734], [9.73, 5.657, 3.509], [0.168, 7.149, 0.31], [6.395, 6.94, 8.01], [10.442, 1.734, 10.18], [3.352, 4.13, 5.973], [4.006, 5.463, 3.811], [5.55, 8.234, 2.223], [8.835, 1.971, 7.089], [0.245, 1.61, 2.438], [4.537, 6.558, 6.121], [3.619, 2.218, 7.824], [0.116, 6.926, 7.661], [10.012, 10.257, 6.495], [0.216, 9.243, 9.041], [7.546, 8.54, 10.531], [4.582, 2.056, 4.07], [6.06, 0.696, 6.351], [8.602, 6.526, 9.292], [5.962, 1.553, 9.59], [10.565, 4.267, 0.6], [1.49, 4.489, 8.899], [1.402, 7.447, 2.92], [0.8, 9.615, 1.316], [8.689, 10.065, 4.287], [3.104, 8.709, 1.254], [5.386, 2.586, 1.681], [1.513, 1.907, 5.085], [8.72, 10.523, 1.122], [3.452, 3.299, 10.483], [9.221, 3.861, 9.195], [3.668, 0.18, 5.74], [0.152, 4.047, 5.884], [6.887, 3.27, 3.737], [5.167, 10.292, 0.677], [5.361, 5.373, 1.465], [5.683, 8.998, 5.111], [6.367, 3.359, 7.177], [2.992, 1.425, 1.845]], "Si": [[9.295, 9.195, 5.543], [9.649, 3.123, 10.591], [3.422, 5.643, 5.325], [1.853, 8.846, 2.326], [5.073, 10.091, 6.162], [1.05, 8.227, 7.985], [2.791, 4.73, 9.877], [8.397, 6.472, 2.99], [5.921, 2.086, 3.159], [4.714, 8.767, 0.919]]}}, "run_times": ["melt and quench on the learned potential PET-MAD-S 1.6 (with VASP's single points, to correct its pressure), 6 runs (99 to 104 atoms): 2,769 to 5,750 s each on 16 vCPUs (AMD EPYC).", "r²SCAN+rVV10 relaxation in VASP, 6 runs (99 to 104 atoms): 506 to 1,991 s each on 16 vCPUs (AMD EPYC).", "r²SCAN response to a field in VASP, 4 runs (99 to 104 atoms): 1,506 to 2,562 s each on 16 vCPUs (AMD EPYC).", "r²SCAN+rVV10 force constants in VASP, 4 runs (99 to 104 atoms): 665 to 1,199 s each on 16 vCPUs (AMD EPYC, Intel Xeon).", "r²SCAN+rVV10 elastic constants in VASP, 6 runs (99 to 104 atoms): 985 to 1,586 s each on 16 vCPUs (AMD EPYC, Intel Xeon).", "HSE06 levels in VASP, 4 runs (99 to 104 atoms): 178 to 314 s each on 16 vCPUs (AMD EPYC, Intel Xeon).", "r²SCAN optical spectrum in VASP, 4 runs (99 to 104 atoms): 903 to 1,622 s each on 16 vCPUs (AMD EPYC)."]}